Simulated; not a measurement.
{"formula": "RbLaCuO3", "space_group": "C2/m", "property": "magnetic ground state among collinear orders", "method": {"name": "r²SCAN", "program": "dft", "known_error": "On insulators without a U in our tests, it told rightly whether a magnet has a net moment or is an antiferromagnet in 124 of 135, missed measured ordered moments by 0.4 μB on average, and gave an order to 9 of 22 that really have none. Its competing phases and elements may have used any of our builds. Put on one zero, their energies agreed within 0.13 meV per atom in nine of ten, but about one magnetic run in fifty ended in another state."}, "notes": ["The moments are spins alone, and a site's is that within a sphere whose radius is about 0.4 of its atom's shortest bond.", "A label such as O2 counts that element's sites, in the structure's order."], "caution": "Some of these results are doubtful; see the notes after them.", "values": {"magnetic_order": "antiferromagnetic", "kind_of_order_is_decided_in_this_method": true, "net_moment_μB_per_formula_unit": 0.0, "site_moments_μB": {"Cu": [0.45, -0.45], "O2": [0.06, -0.06], "O3": [0.07, -0.07]}, "list_of_orders": [{"order": "the ground state's order (spins opposed in all of the Cu–Cu pairs at 3.21 Å, all at 3.98 Å and all at 4.51 Å)", "energy_meV_per_magnetic_atom": -77}, {"order": "spins opposed in all of the Cu–Cu pairs at 3.21 Å, all at 3.98 Å and none at 4.51 Å", "energy_meV_per_magnetic_atom": -77}, {"order": "spins opposed in none of the Cu–Cu pairs at 3.21 Å, all at 3.98 Å and all at 4.51 Å", "energy_meV_per_magnetic_atom": -76}, {"order": "spins opposed in none of the Cu–Cu pairs at 3.21 Å, all at 3.98 Å and none at 4.51 Å", "energy_meV_per_magnetic_atom": -76}, {"order": "no moments", "energy_meV_per_magnetic_atom": 0}]}, "structure": {"cell": {"a": 13.297, "b": 3.963, "c": 7.709, "beta": 105.34}, "sites": [["Rb", "4i", 0.14, 0, 0.0623], ["La", "4i", 0.15, 0, 0.5805], ["Cu", "4i", 0.4912, 0, 0.7051], ["O", "4i", 0.0084, 0, 0.305], ["O", "4i", 0.3392, 0, 0.6287], ["O", "4i", 0.3591, 0, 0.2327]], "relaxed_in": "r²SCAN", "starting_structure": "a calculated one from the Alexandria database"}, "ground_state": {"method": "r²SCAN", "program": "dft", "energy_above_hull_meV_per_atom": 0}, "notes_on_the_results": {"notes": ["By their coarse meshes of k-points, the list's energies can be several meV off.", "Spins are opposed in all of the Cu–Cu pairs at 3.23 Å and in all at 3.96 Å. The pairs that O bridges at over 140° are Cu–O–Cu at 3.96 Å (175°), all opposed.", "This is the lowest state found from 15 collinear starts. The list's distances and energies, per Cu, are from rougher runs with fewer k-points, on the structure relaxed from parallel spins. With the two compared states relaxed and with the full k-points, this state lies 69 meV per Cu below the state without moments. In the list, the state at 0 is a metal.", "Without a U, the gap in r²SCAN of a compound with moments on an open d shell can be several times too narrow."]}}